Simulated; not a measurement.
{"formula": "LaAlV2O8", "space_group": "P-3m1", "property": "effective masses", "method": {"name": "r²SCAN without spin–orbit coupling or phonons, as the bare bands' conductivity masses, averaged over each edge's carriers at 300 K", "program": "The DFT code and BoltzTraP2 26.3.1"}, "notes": ["A carrier's mass is the harmonic mean over directions.", "The distance to the next band is the least at one k-point, among the states within 0.1 eV of the edge.", "Values are capped at 50 mₑ. A heavier mass is only rough, and the interpolation's noise can make it far too light.", "Coordinates of k are in the reciprocal axes of the conventional cell.", "The remaining notes are on the crystal's structure and ground state.", "In our tests on thirteen oxides of pentavalent V, the gap in r²SCAN was from 13% narrower than the measured one to 30% wider, and more often wider."], "caution": "Some of these results are doubtful; see the notes after them.", "values": {"electron_mass_mₑ": 6.4, "electron_masses_by_direction_mₑ": {"in the ab plane": 5.3, "along c": 11}, "electron_density_of_states_mass_mₑ": 18, "effective_density_of_conduction_states_at_300_K_per_cm3": 1.8e+21, "conduction_bottom_at": "near k = (0, 0.37, 0.27)", "distance_to_the_next_conduction_band_eV": 0.0, "hole_mass_mₑ": 2.0, "hole_masses_by_direction_mₑ": {"in the ab plane": 1.4, "along c": "over 50"}, "hole_density_of_states_mass_mₑ": 3.3, "effective_density_of_valence_states_at_300_K_per_cm3": 1.5e+20, "valence_top_at": "Γ", "distance_to_the_next_valence_band_eV": 0.34}, "structure": {"cell": {"a": 5.386, "c": 6.493}, "sites": [["La", "1a", 0, 0, 0], ["Al", "1b", 0, 0, 0.5], ["V", "2d", "1/3", "2/3", 0.2443], ["O", "2d", "1/3", "2/3", 0.9888], ["O", "6i", 0.1566, 0.8434, 0.3179]], "relaxed_in": "r²SCAN", "starting_structure": "a calculated one from the Alexandria database"}, "ground_state": {"method": "r²SCAN", "program": "dft", "energy_above_hull_meV_per_atom": 39, "magnetic_order": "none"}, "notes_on_the_results": {"notes": ["Holes, whose edge lies at Γ: 1.37 mₑ in the ab plane and 61 along c, with a harmonic mean of 2.03. Their density-of-states mass, with all bands and valleys, is 3.30 mₑ. At the edge's own wavevector, the next band lies 0.39 eV lower. Among the states within 0.1 eV of the edge, that vertical distance falls to about 0.34 eV.", "HSE06 puts the conduction bottom at M, so the electrons' masses may differ from these."], "on_the_method": {"known_error": "We have no test on bands as narrow as its electrons', whose masses depend strongly on the functional, and whose real carriers often hop as small polarons, while in our tests the holes' masses of nine semiconductors were 13% off HSE06's."}}, "run_times": {"this_property": ["r²SCAN single point with band energies, 3 runs (12 atoms, 72 k-points): from 6 s (bands at 7 k-points) to 12 s (bands at 55 k-points) on 4 vCPUs (AMD EPYC), summing to 26 s.", "r²SCAN single point with band energies, 3 runs (12 atoms, 72 k-points): from 10 s (bands at 320 k-points) to 13 s (bands at 295 k-points) on 16 vCPUs (AMD EPYC), summing to 33 s.", "BoltzTraP2, band interpolation and Boltzmann transport (12 atoms, 6 bands, 317 irreducible k-points): 7 s on 4 vCPUs (AMD EPYC).", "Together these used 11 vCPU-minutes."]}}